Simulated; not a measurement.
{"formula": "SrMoF5", "space_group": "C2/c", "property": "a calculation that gave no result", "of": {"calculation": "magnetocrystalline anisotropy", "settings": {"functional": "r2SCAN", "self-consistent": false}}, "method": {"name": "magnetocrystalline anisotropy, for the crystal as relaxed in r²SCAN+U (U = 2.7 eV on Mo)", "program": "dft"}, "notes": ["The remaining notes are on the crystal's structure and ground state.", "The gap in r²SCAN+U may be too narrow, but a U on Mo or W can also open a gap in a crystal that is really a metal.", "r²SCAN+U can choose the wrong magnetic order, or give one to a crystal that really has none."], "caution": "The crystal's structure or ground state is in some doubt; see the notes after the results.", "structure": {"cell": {"a": 6.599, "b": 9.137, "c": 8.836, "beta": 125.57}, "sites": [["Sr", "4e", 0, 0.1348, 0.25], ["Mo", "4c", 0.25, 0.25, 0], ["F", "4e", 0, 0.86, 0.25], ["F", "8f", -0.0503, 0.3067, 0.0043], ["F", "8f", 0.235, 0.0666, 0.1233]], "relaxed_in": "r²SCAN+U (U = 2.7 eV on Mo)", "starting_structure": "a calculated one from the Alexandria database"}, "ground_state": {"method": "r²SCAN+U", "program": "dft", "energy_above_hull_meV_per_atom": 51, "magnetic_order": "antiferromagnetic"}, "notes_on_the_results": {"notes": ["The anisotropy is not settled, since second variation couldn't be solved, and self-consistent runs alone aren't made for an order of so low a symmetry. The finest k-mesh has 48 points, with a smearing of 0.05 eV.", "The remaining notes are on the crystal's structure and ground state.", "The crystal's relaxation moved far from the starting structure.", "Started from a learned potential's guess instead, DFT relaxes the crystal into another form, with space group C2/c and 13.50 Å³ per atom, which is 31 meV per atom lower, and which the energy above the hull doesn't count.", "Another structure of this formula, one built by analogy in space group C2/c too but with its atoms arranged differently, lies 26 meV per atom below the crystal."]}, "run_times": {"this_calculation": ["r²SCAN single point with force-theorem magnetic anisotropy, stopped by an error (14 atoms, 48 k-points, spin-polarised): 36 s on 16 vCPUs (Intel Xeon).", "r²SCAN single point (14 atoms, 48 k-points, spin-polarised): 51 s on 4 vCPUs (Intel Xeon).", "pymatgen, Ewald sums of magnetic dipoles: 1 s on 4 vCPUs (AMD EPYC).", "Together these used 13 vCPU-minutes."]}}